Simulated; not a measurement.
{"property": "XPS core-level shifts at a defect", "host": "rutile GeO₂", "formula": "GeO2", "space_group": "P4_2/mnm", "defect": "Al on a site of Ge next to a vacancy of O", "symbol": "Al_Ge–v_O(+1)", "charge": 1, "series": ["Core-level shifts of Al in rutile GeO₂", "Core-level shifts of the host's atoms around a guest on a site of Ge next to a vacancy of O in rutile GeO₂"], "method": "Every value is calculated by DFT, and not measured, in the plane-wave PAW program VASP 6.6.1. The cell has 144 sites, on a lattice from r²SCAN in our DFT code, with one mean-value k-point, a cutoff of 410 eV, a finer grid for the density than usual and the PAW files Al_GW, Ge_d_GW and O. The start is the lowest state of this charge in an earlier search of many sites, shapes and spins, in r²SCAN and HSE06. Its relaxation is in the meta-GGA r²SCAN, as a closed shell. That state's bonds, charges and core levels are used to choose at most three atoms, within 5.5 Å of the defect. On that structure, r²SCAN, the screened hybrid HSE06 and the GGA PBEsol give each one's binding energy as the difference of two total energies (ΔSCF), without and with a whole core hole. Its electron leaves the cell, the valence electrons relax, and the atoms and the other core electrons are held. The hole has no spin, and there is no spin–orbit coupling. Such an energy holds a constant of the PAW file, so only its shift is given, from a reference in the same supercell. Our own code aligns each cell with the perfect one by its far atoms' core levels, and takes out the potential of a charged defect's images, as Kumagai and Oba's point charges (Phys. Rev. B 89, 195205) in the crystal's calculated static permittivity. Bader charges are from critic2, with the smooth valence density summed in the whole density's basins, so they can differ from all-electron ones. The warm-ups start from neutral atoms' density, which in a charged cell draws a harmless warning from VASP's mixer (BRMIX).", "definitions": "A positive shift is to a higher binding energy. It's that between two peaks of one sample, with one Fermi level, in the limit of few defects. A defect that moves the Fermi level also moves all the peaks together, which isn't counted. A charged defect's own potential is counted, with no screening by free carriers or by a nearby defect of the other sign. The initial-state part is from the Kohn–Sham core level in the ground state, and the screening part is the rest, which is negative where the electrons screen the hole better than at the reference. The final state is the one that an SCF with a closed shell reached, and there are no satellites, widths or intensities. Few atoms lie beside a dilute defect, so a shift doesn't show that its peak could be seen. A small v is a vacancy.", "lab_check": "This method missed its lab check, whose mark was a mean miss of 25%. On 36 shifts of a host's atom with one or two known bonds changed, r²SCAN's mean miss was 0.63 eV, or 56% of the measured shifts' mean size (59% in HSE06 and 52% in PBEsol). Of the 34 that were measured at 0.3 eV or more, it gave 33 the right sign and 1 almost no shift, but it gave the smaller shift of Si–H in silicon the wrong sign. All are lines of O, C, Si, Ge or As, so no metal's line was checked, and none was measured at a lone defect in a bulk crystal. They are of the same bond at a surface, at an interface or in a film, where its strain, screening and charge differ. Our shift was too large in 13 of the 14 where our defect was charged (mostly O–H), and too small in 15 of the 22 where it was neutral. On 6 shifts between two forms of a guest, mostly in heavily doped or implanted samples, r²SCAN's mean miss was 2.55 eV (89%), with every sign right. Most of that miss is from two shifts in SiO₂ between forms of opposite charge, which it made about 2.5 times too large.", "known_error": "In our tests in r²SCAN, a cell about twice as large moved 35 shifts at 16 charged defects by a mean 0.02 eV (1.5% of their mean size) and at most 0.08, and 12 shifts at 6 neutral ones by a mean 0.04 eV (6%) and at most 0.15, at a deep defect in silicon. A cutoff of 600 eV with harder PAW files for the light elements moved 20 shifts by a mean 0.01 eV (0.7%). Like atoms' core levels in the perfect cells differ by up to 0.04 eV, and mostly by under 0.01, so a shift of under 0.1 eV means little. Searching 61 defects again, with three times the random moves, found a lower state at 7 of their 183 stable charges (4%).", "notes": ["In our tests on a few gas molecules, the frozen core of this PAW file for Al put two Al 2p shifts a mean 0.15 eV (12%) off all-electron ΔSCF's in PySCF."], "lines": [{"line": "Al 2p", "atom": "Al1", "which": "the defect's own Al", "neighbours_in_r²SCAN": "5 O at 1.76 to 1.88 Å", "Bader_charge_in_r²SCAN_e": 2.51, "against": "the line of Al_Ge(-1) in the same crystal", "shift_eV": {"r²SCAN": 1.01, "HSE06": 1.06, "PBEsol": 1.0}, "agreement_between_methods": "The three methods agree on the sign. They span 0.06 eV, or 6% of their mean size.", "parts_in_r²SCAN_eV": {"initial_state": 1.01, "screening": 0.0}, "alignment_and_images_included_in_r²SCAN_eV": 0.49, "reference_sites_in_r²SCAN": [{"neighbours": "6 O at 1.88 to 1.92 Å", "Bader_charge_e": 2.54}]}, {"line": "O 1s", "atom": "O3", "which": "the O whose bonds the defect changes most, or one of several such, which is on or near a site of its own, 1.8 Å from the nearest part of the defect", "neighbours_in_r²SCAN": "2 Ge at 1.80 to 2.04 Å and 1 Al at 1.83 Å", "Bader_charge_in_r²SCAN_e": -1.38, "against": "the line of O in the perfect crystal", "shift_eV": {"r²SCAN": 0.47, "HSE06": 0.48, "PBEsol": 0.45}, "agreement_between_methods": "The three methods agree on the sign. They span 0.03 eV, or 6% of their mean size.", "parts_in_r²SCAN_eV": {"initial_state": 0.38, "screening": 0.09}, "alignment_and_images_included_in_r²SCAN_eV": 0.22, "reference_sites_in_r²SCAN": [{"neighbours": "3 Ge at 1.88 to 1.91 Å", "Bader_charge_e": -1.29}]}, {"line": "Ge 2p", "atom": "Ge7", "which": "the Ge whose bonds the defect changes most, or one of several such, which is on or near a site of its own, 2.1 Å from the nearest part of the defect", "neighbours_in_r²SCAN": "5 O at 1.77 to 1.88 Å", "Bader_charge_in_r²SCAN_e": 2.5, "against": "the line of Ge in the perfect crystal", "shift_eV": {"r²SCAN": 0.66, "HSE06": 0.71, "PBEsol": 0.65}, "agreement_between_methods": "The three methods agree on the sign. They span 0.06 eV, or 9% of their mean size.", "parts_in_r²SCAN_eV": {"initial_state": 0.73, "screening": -0.07}, "alignment_and_images_included_in_r²SCAN_eV": 0.21, "reference_sites_in_r²SCAN": [{"neighbours": "6 O at 1.88 to 1.91 Å", "Bader_charge_e": 2.58}]}], "structure_in_r²SCAN": {"shape": "One Al lies on a 6-fold site of Ge, with 5 O at 1.76 to 1.88 Å. A 3-fold site of O is empty, 2.10 Å from the Al.", "largest_force_eV_per_Å": 0.03, "triplet_above_the_closed_shell_at_this_structure_and_k_point_eV": 3.04, "nearest_and_most_shifted_atoms": {"columns": "atom, x, y and z (Å from the defect's middle), Bader charge (e), and initial-state shift (eV; Al 2p, Ge 2p and O 1s) from its own site in the perfect crystal, or for one of the defect's own atoms from its reference", "rows": ["Al1 -0.485 0.486 0.796 +2.51 +1.01", "O2 -1.264 1.265 2.169 -1.41 -0.27", "O3 -1.124 1.124 -0.793 -1.38 +0.38", "O4 0.464 -0.464 2.082 -1.39 -0.27", "O5 -1.667 -0.972 0.628 -1.38 -0.07", "O6 0.973 1.668 0.628 -1.38 -0.07", "Ge7 -0.504 0.505 -2.364 +2.50 +0.73", "Ge8 2.016 -2.016 -0.789 +2.50 +0.67", "O9 2.624 -0.946 -2.176 -1.27 +0.67", "O10 0.947 -2.624 -2.176 -1.27 +0.67", "O11 0.948 -2.629 0.590 -1.27 +0.63", "O12 2.629 -0.948 0.590 -1.27 +0.63", "O13 -1.656 -0.969 -2.217 -1.28 +0.53", "O14 0.969 1.657 -2.218 -1.28 +0.53", "Ge15 -0.368 0.369 3.533 +2.59 +0.04", "O16 0.455 -0.455 -3.664 -1.27 +0.45", "O17 -1.271 1.272 -3.768 -1.30 +0.62", "O18 3.261 -3.261 -0.791 -1.31 +0.80"]}, "references": {"Al_Ge(-1)": "One Al lies on a 6-fold site of Ge, with 6 O at 1.88 to 1.92 Å."}, "primitive_cell_Å": ["0.0000 0.0000 2.8701", "4.4116 0.0000 0.0000", "0.0000 4.4116 0.0000"], "supercell_matrix": [[3, 0, 2], [-3, 2, 0], [-3, 0, 2]], "nearest_image_Å": 12.3}, "run_times": ["r²SCAN relaxation in VASP, with core levels and a triplet's single point, 2 runs (143 to 144 atoms): 725 to 810 s each on 16 vCPUs (Intel Xeon).", "r²SCAN relaxation of the perfect cell in VASP, with core levels (144 atoms): 446 s on 16 vCPUs (AMD EPYC).", "r²SCAN single point in VASP, and its Bader charges in critic2, 3 runs (143 to 144 atoms): 378 to 471 s each on 16 vCPUs (AMD EPYC).", "r²SCAN single points without a core hole and with each, in VASP, from a semilocal warm-up, 4 runs (143 to 144 atoms): 334 to 846 s each on 16 vCPUs (AMD EPYC, Intel Xeon).", "HSE06 single point without a core hole, in VASP, from a semilocal warm-up, 3 runs (143 to 144 atoms): 1,203 to 1,376 s each on 16 vCPUs (AMD EPYC, Intel Xeon).", "HSE06 single point with a core hole, in VASP, from a semilocal warm-up, 6 runs (143 to 144 atoms): 765 to 1,484 s each on 16 vCPUs (AMD EPYC, Intel Xeon).", "PBEsol single points without a core hole and with each, in VASP, from a semilocal warm-up, 4 runs (143 to 144 atoms): 226 to 639 s each on 16 vCPUs (AMD EPYC, Intel Xeon).", "PBEsol single point without a core hole, in VASP, from a semilocal warm-up (144 atoms): 263 s on 16 vCPUs (AMD EPYC)."]}